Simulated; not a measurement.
{"property": "hyperfine couplings of a paramagnetic defect, as ESR and ENDOR would see them", "host": "monoclinic HfO₂", "formula": "HfO2", "defect": "F on a site of O next to a vacancy of O", "symbol": "F_O–v_O", "charge": 0, "spin_S": "1/2", "lies_on": "site 1 of O's 2 kinds (4 Hf at a mean 2.20 Å in the crystal) and site 2 of O's 2 kinds (3 Hf at a mean 2.08 Å in the crystal)", "method": "Every coupling is calculated by DFT, and not measured, in the plane-wave PAW program VASP 6.6.1 (a patched build), with the tensors as in Szász, Hornos, Marsman and Gali (Phys. Rev. B 88, 075202). Each is under its method's name: the screened hybrid HSE06; DD-PBE0, an unscreened hybrid with a share of 1/ε∞ = 0.22 of exact exchange (with ε∞ from r²SCAN in our DFT code); the meta-GGA r²SCAN; or the GGA PBEsol. With less exact exchange a trapped carrier tends to spread further. The cell has 144 sites, on r²SCAN's lattice from our DFT code, with the Γ point alone, a cutoff of 400 eV and the PAW files F, Hf_sv and O. The starting structure and the spin came from an earlier search over sites, shapes and spins, in r²SCAN and HSE06 in our DFT code. HSE06 relaxed it at that spin, aiming at forces under 0.05 eV/Å. Each method was then made self-consistent at that one structure and spin, from HSE06's orbitals. The contact term includes VASP's perturbative term for the core's polarisation at F and O, which VASP finds with a GGA's potential in every method. It leaves out the frozen core's polarisation at Hf. No quadrupole coupling is given for Hf, as the field gradient there depends too much on the PAW file or on spin–orbit coupling. The calculation is scalar-relativistic, with no spin–orbit coupling, and so has no g shift and no orbital term. It has no vibrations either. Nuclear spins, moments and abundances are from EasySpin's table, after Stone (IAEA INDC(NDS)-0658 and 0650).", "lab_check": "Couplings of a host's own d metal, or of a guest like it, with spin in its d shell are hardly checked, and may be as poor as those of other transition metals. For transition-metal guests' own nuclei, the method missed its check against 28 measured couplings: HSE06's median error in a coupling's size was 39%, with 8 within 30%. DD-PBE0's was 39%, r²SCAN's 51% and PBEsol's 48%. Even the 16 d³ and d⁵ ions of V to Fe, which have little orbital moment, were all too small in size in HSE06, by 30 to 57%. The 5 d⁷ and d⁸ ions of Co, Ni and Cu, whose orbital term is left out, were all too large, by 15 to 216%. For nuclei other than transition-metal guests' own, the method passed its check against 73 measured couplings of 45 centres: HSE06's median error in a coupling's size was 7%, with 65 within 30%. DD-PBE0's was 7%, r²SCAN's 10% and PBEsol's 19%. HSE06's median error in 16 measured quadrupole couplings' sizes was 8%, and 58 of 71 centres had the point group of their source's model. Signs weren't checked, and many of the measured values were read from abstracts or from others' tables. Another 8 measured centres have no finished calculation.", "known_error": "In tests in HSE06 on a few centres, the largest coupling of the atom with the most spin changed by up to 7% in a cell twice as large (5 centres, in SiC, AlN, Si₃N₄ and HfO₂), by up to 3% with a higher cutoff and finer grids (9 centres), and by under 1% when relaxed further (10). In the first two of those tests, weaker couplings changed by up to 11% and 6%. All of those were at the Γ point. For five more centres in smaller cells of InGaZnO₄, In₂O₃ and ZnO, three of them at a mean-value point, the higher cutoff and finer grids changed none by over 4%. In narrower gaps the spin reaches further, and the errors are larger: for Se⁺ in Si, in PBEsol, 512 sites on a mesh changed the nearest Si's coupling by about 20%, and a weaker one by over a factor of two. Each PAW file was tested on a few small radicals or free ions, against all-electron X2C in PySCF in the same functional, with the coupling's operator by our own code. Each isotope below has VASP's error in a for the worst test with s-like spin, and for the worst with pure p or d spin, whose a comes from polarisation alone, where there was such a test. Those errors are percentages of the all-electron HSE06 value, and a positive one lies on the side away from zero. With p or d spin, much of r²SCAN's and PBEsol's difference from HSE06 in a is this error in the core's treatment, so b and the atoms' spins compare the functionals more fairly. The field gradients weren't tested in that way. Quadrupole couplings of B, Zn, Ga, Ge and In may be somewhat off. Searching 61 defects again, with three times the random moves, found a lower state at 7 of their 183 stable charges (4%).", "definitions": "Couplings are for H = S·A·I, with the state's whole spin S, and include the sign of the isotope's magnetic moment. The isotropic part a is the contact term. The axial part b is half of the dipolar principal value of largest size, so an axial tensor has a + 2b along its axis and a − b across it. At g = 2, 28.0 MHz splits a line by 1 mT. Vzz is the electric field gradient's principal value of largest size, and η is |Vxx − Vyy|/|Vzz|. In the methods other than HSE06, b and Vzz are from the principal values whose axes lie nearest to HSE06's. An atom's spin is the net spin, in electrons, of all the space that is nearer to it than to any other atom, so a vacancy's is shared among its neighbours. The parts by angular momentum are those within its PAW sphere, which misses much of a diffuse orbital and can take in some of a neighbour's. Places are in Å from the defect's middle. They and the axes are in the Cartesian frame of the primitive cell below. A small v is a vacancy.", "notes": ["Spin lies in the d shell of Hf. Except in high-spin d⁵ and octahedral d³, the missing orbital term can change its couplings by up to a factor of three, or even their sign."], "structure_in_HSE06": {"in_words": "One F lies on a 3-fold site of O, with 3 Hf at 2.13 to 2.26 Å and 4 O at 2.52 to 2.75 Å. A 4-fold site of O is empty, 3.36 Å from the F.", "atoms_as_element_x_y_z_spin": ["F 1.43 0.16 -0.86 0.05", "Hf 0.00 -1.28 -0.01 0.35", "Hf -2.01 1.26 -0.51 0.14", "Hf 3.16 1.37 -0.55 0.00", "Hf -0.29 0.88 2.44 0.07", "Hf -2.52 -1.71 2.07 0.08", "Hf 0.55 0.92 -2.79 0.00", "O 0.86 -0.65 1.78 0.03", "O 2.29 1.95 -2.42 0.00", "O -0.92 -0.24 -1.74 0.04", "O -0.98 2.36 1.10 0.05", "O -1.86 -0.22 3.42 0.00", "O 1.74 -0.61 -3.43 0.00", "O -0.95 -2.86 1.09 0.03", "O 1.85 -2.35 0.17 0.01", "O 1.86 2.76 0.17 0.00", "O 3.69 -0.14 0.84 0.00", "O 4.12 -0.22 -1.76 0.00", "O -3.76 0.19 -0.84 0.01", "O -3.27 -2.40 0.18 0.02", "O -4.23 -0.62 1.78 0.00"]}, "spin_on_all_atoms_by_element": {"HSE06": {"F": 0.05, "Hf": 0.7, "O": 0.25}, "DD-PBE0": {"F": 0.05, "Hf": 0.69, "O": 0.26}, "r²SCAN": {"F": 0.05, "Hf": 0.69, "O": 0.26}, "PBEsol": {"F": 0.04, "Hf": 0.68, "O": 0.27}}, "isotopes": {"¹⁹F": {"I": "1/2", "γ/2π_MHz/T": 40.078, "natural_abundance_percent": 100.0, "tests_on_radicals": {"with s-like spin": {"all_electron_a_in_HSE06_MHz": 999, "VASP's_error_percent": {"HSE06": -1, "r²SCAN": 7, "PBEsol": 0}}, "with pure p spin": {"all_electron_a_in_HSE06_MHz": 153, "VASP's_error_percent": {"HSE06": 32, "r²SCAN": 205, "PBEsol": 59}}, "VASP's_error_in_b_in_HSE06_percent": 1}}, "¹⁷⁷Hf": {"I": "7/2", "γ/2π_MHz/T": 1.728, "Q_barn": 3.37, "natural_abundance_percent": 18.6, "tests_on_radicals": {"with pure d spin": "none", "with s-like spin": {"all_electron_a_in_HSE06_MHz": 511, "VASP's_error_percent": {"HSE06": 10, "r²SCAN": 10, "PBEsol": 12}}, "VASP's_error_in_b_in_HSE06_percent": -7}}, "¹⁷O": {"I": "5/2", "γ/2π_MHz/T": -5.774, "Q_barn": -0.0256, "natural_abundance_percent": 0.038, "tests_on_radicals": {"with s-like spin": {"all_electron_a_in_HSE06_MHz": -275, "VASP's_error_percent": {"HSE06": 3, "r²SCAN": 15, "PBEsol": 6}}, "with pure p spin": {"all_electron_a_in_HSE06_MHz": -58.8, "VASP's_error_percent": {"HSE06": 5, "r²SCAN": 69, "PBEsol": 19}}, "VASP's_error_in_b_in_HSE06_percent": 2}}}, "about_the_shells": "No symmetry was imposed on the runs. The approximate point group has those of the crystal's operations that keep the nearby atoms within 0.07 Å (0.2 Å in a flexible network, if its bonds match), and the main spins and their couplings within 15%, in HSE06 or on a mesh if one was run. Spins and tensors are averaged over it, since the supercell and its k-point often have less symmetry than the defect. Where they split like nuclei by more than that, the group found is too low. A shell is the nuclei of one element that lie about as far from the defect's middle and whose principal values match within about 5% of the largest, by symmetry or by chance. Its values are their mean, and its place, neighbours and axis are those of one of them. Only the defect's own atoms, those with the most spin and the most strongly coupled are given, and none that lies nearly as close to the defect's image in the next cell. The values are for one frozen structure, whose spin can be gathered on fewer atoms than ESR finds. A real centre that hops or tunnels between like distortions shows their average, and one on another of the host's sites may differ.", "approximate_point_group": "C1", "shells": [{"nucleus": "¹⁹F", "count": 1, "role": "the defect's own", "place_Å": "1.43 0.16 -0.86", "from_the_nearest_atom_with_the_most_spin_Å": 2.21, "neighbours": "3 Hf at 2.13 to 2.26 Å", "spin_on_each_atom": {"HSE06": 0.049, "DD-PBE0": 0.049, "r²SCAN": 0.047, "PBEsol": 0.044}, "spin_in_its_sphere_in_HSE06": {"p": 0.007}, "isotropic_a_MHz": {"HSE06": 31.5, "DD-PBE0": 31.2, "r²SCAN": 48.4, "PBEsol": 18.7}, "core's_part_of_a_in_HSE06_MHz": -12.3, "axial_b_MHz": {"HSE06": 21.9, "DD-PBE0": 21.9, "r²SCAN": 22.2, "PBEsol": 18.9}, "principal_values_in_HSE06_MHz": [75.4, 10.1, 9.15], "axis_of_b_in_HSE06": "-0.55 0.72 0.42"}, {"nucleus": "¹⁷⁷Hf", "count": 1, "place_Å": "-2.52 -1.71 2.07", "from_the_nearest_atom_with_the_most_spin_Å": 3.29, "neighbours": "6 O at 2.04 to 2.25 Å", "spin_on_each_atom": {"HSE06": 0.084, "DD-PBE0": 0.082, "r²SCAN": 0.086, "PBEsol": 0.067}, "spin_in_its_sphere_in_HSE06": {"s": 0.001, "p": 0.003, "d": 0.05}, "isotropic_a_MHz": {"HSE06": 44.3, "DD-PBE0": 43.3, "r²SCAN": 48.4, "PBEsol": 31.9}, "axial_b_MHz": {"HSE06": 4.81, "DD-PBE0": 4.78, "r²SCAN": 4.63, "PBEsol": 3.89}, "principal_values_in_HSE06_MHz": [53.9, 41.0, 37.9], "axis_of_b_in_HSE06": "0.35 0.83 -0.43"}, {"nucleus": "¹⁷⁷Hf", "count": 1, "place_Å": "-2.01 1.26 -0.51", "from_the_nearest_atom_with_the_most_spin_Å": 3.28, "neighbours": "6 O at 2.08 to 2.23 Å", "spin_on_each_atom": {"HSE06": 0.143, "DD-PBE0": 0.144, "r²SCAN": 0.142, "PBEsol": 0.15}, "spin_in_its_sphere_in_HSE06": {"p": 0.002, "d": 0.101}, "isotropic_a_MHz": {"HSE06": -22.1, "DD-PBE0": -21.0, "r²SCAN": -27.9, "PBEsol": -11.7}, "axial_b_MHz": {"HSE06": 6.38, "DD-PBE0": 6.49, "r²SCAN": 6.08, "PBEsol": 6.31}, "principal_values_in_HSE06_MHz": [-30.3, -26.7, -9.36], "axis_of_b_in_HSE06": "0.94 -0.27 0.21"}, {"nucleus": "¹⁷⁷Hf", "count": 1, "role": "the one with the most spin in HSE06", "place_Å": "0.00 -1.28 -0.01", "neighbours": "5 O at 2.09 to 2.22 Å and 1 F at 2.21 Å", "spin_on_each_atom": {"HSE06": 0.346, "DD-PBE0": 0.34, "r²SCAN": 0.33, "PBEsol": 0.29}, "spin_in_its_sphere_in_HSE06": {"s": 0.002, "p": 0.004, "d": 0.26}, "isotropic_a_MHz": {"HSE06": -13.2, "DD-PBE0": -12.2, "r²SCAN": -9.63}, "axial_b_MHz": {"HSE06": 8.25, "DD-PBE0": 8.35, "r²SCAN": 7.08, "PBEsol": 7.62}, "principal_values_in_HSE06_MHz": [-27.5, -15.3, 3.32], "axis_of_b_in_HSE06": "-0.05 1.00 0.08"}, {"nucleus": "¹⁷⁷Hf", "count": 1, "place_Å": "-2.52 3.46 2.06", "from_the_nearest_atom_with_the_most_spin_Å": 5.75, "neighbours": "7 O at 2.04 to 2.26 Å", "spin_on_each_atom": {"HSE06": 0.008, "DD-PBE0": 0.008, "r²SCAN": 0.01, "PBEsol": 0.013}, "spin_in_its_sphere_in_HSE06": {"s": 0.001, "d": 0.007}, "isotropic_a_MHz": {"HSE06": 17.7, "DD-PBE0": 18.1, "r²SCAN": 17.4, "PBEsol": 20.3}, "axial_b_MHz": {"HSE06": -0.43, "DD-PBE0": -0.44, "r²SCAN": -0.44, "PBEsol": -0.54}, "principal_values_in_HSE06_MHz": [18.4, 17.9, 16.9], "axis_of_b_in_HSE06": "0.51 0.04 0.86"}, {"nucleus": "¹⁷O", "count": 1, "place_Å": "-0.98 2.36 1.10", "from_the_nearest_atom_with_the_most_spin_Å": 3.92, "neighbours": "4 Hf at 2.11 to 2.25 Å", "spin_on_each_atom": {"HSE06": 0.048, "DD-PBE0": 0.049, "r²SCAN": 0.048, "PBEsol": 0.048}, "spin_in_its_sphere_in_HSE06": {"s": 0.001, "p": 0.012}, "isotropic_a_MHz": {"HSE06": -5.9, "DD-PBE0": -5.81, "r²SCAN": -8.68, "PBEsol": -3.67}, "core's_part_of_a_in_HSE06_MHz": 2.11, "axial_b_MHz": {"HSE06": -3.5, "DD-PBE0": -3.54, "r²SCAN": -3.67, "PBEsol": -3.36}, "principal_values_in_HSE06_MHz": [-12.9, -2.65, -2.15], "axis_of_b_in_HSE06": "0.70 -0.50 -0.51", "quadrupole_coupling_eQVzz/h_MHz": {"HSE06": -1.4, "DD-PBE0": -1.39, "r²SCAN": -1.38, "PBEsol": -1.35}, "η_in_HSE06": 0.14}, {"nucleus": "¹⁷⁷Hf", "count": 1, "place_Å": "-0.29 0.88 2.44", "from_the_nearest_atom_with_the_most_spin_Å": 3.28, "neighbours": "6 O at 2.03 to 2.28 Å", "spin_on_each_atom": {"HSE06": 0.069, "DD-PBE0": 0.071, "r²SCAN": 0.067, "PBEsol": 0.081}, "spin_in_its_sphere_in_HSE06": {"p": 0.001, "d": 0.048}, "isotropic_a_MHz": {"HSE06": -4.62, "DD-PBE0": -3.46, "r²SCAN": -9.04}, "axial_b_MHz": {"HSE06": -2.77, "DD-PBE0": -2.8, "r²SCAN": -2.59, "PBEsol": -2.6}, "principal_values_in_HSE06_MHz": [-10.2, -4.58, 0.89]}, {"nucleus": "¹⁷⁷Hf", "count": 1, "place_Å": "-1.64 -1.73 -3.15", "from_the_nearest_atom_with_the_most_spin_Å": 3.57, "neighbours": "7 O at 2.04 to 2.27 Å", "spin_on_each_atom": {"HSE06": 0.007, "DD-PBE0": 0.007, "r²SCAN": 0.009, "PBEsol": 0.011}, "spin_in_its_sphere_in_HSE06": {"d": 0.007}, "isotropic_a_MHz": {"HSE06": 9.11, "DD-PBE0": 9.15, "r²SCAN": 7.67, "PBEsol": 7.5}, "axial_b_MHz": {"HSE06": -0.33, "DD-PBE0": -0.33, "r²SCAN": -0.33, "PBEsol": -0.34}, "principal_values_in_HSE06_MHz": [9.55, 9.33, 8.44], "axis_of_b_in_HSE06": "-0.44 0.83 -0.35"}], "agreement_between_methods": {"about": "Each is against HSE06. The overlap is 1 − Σ|s − s′|/Σ(|s| + |s′|) over all atoms, and is 1 where their spins are the same. The counts and the mean are over the shells above that have a principal value of 5 MHz or more in HSE06, and the mean is of the changes' sizes, in the principal value whose axis lies nearest to that of HSE06's largest. DD-PBE0 has nearly HSE06's share of exact exchange in this host, so their agreement is little test.", "DD-PBE0": {"overlap_of_the_atoms'_spins": 0.99, "shells_with_the_same_sign_of_a": "8 of 8", "same_strongest_shell": true, "mean_change_in_the_largest_principal_value_percent": 3}, "r²SCAN": {"overlap_of_the_atoms'_spins": 0.97, "shells_with_the_same_sign_of_a": "8 of 8", "same_strongest_shell": true, "mean_change_in_the_largest_principal_value_percent": 19}, "PBEsol": {"overlap_of_the_atoms'_spins": 0.91, "shells_with_the_same_sign_of_a": "7 of 8", "same_strongest_shell": true, "mean_change_in_the_largest_principal_value_percent": 32}}, "host_crystal": {"space_group": "P2_1/c", "primitive_cell_Å": ["5.1136 0.0000 -0.0068", "0.0000 5.1816 0.0000", "-0.8647 0.0000 5.2237"], "supercell_matrix": [[-1, 2, -1], [1, 2, 1], [2, -1, -1]], "nearest_image_Å": 12.4}, "run_times": ["a rough start in PBEsol or PBEsol+U, an HSE06 relaxation, and the couplings in HSE06 and then in the three other methods, in VASP (143 atoms): 5,742 s on 16 vCPUs (AMD EPYC)."]}